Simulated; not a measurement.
{"formula": "La6ScIn2", "space_group": "C2/m", "property": "magnetic ground state among collinear orders", "method": {"name": "r²SCAN", "program": "dft", "known_error": "On metals with no moment on V to Ni or in an f shell in our tests, it told rightly whether a magnet has a net moment or is an antiferromagnet in 4 of 7, gave moments to 7 of 18 that have no magnetic order, and made weak magnets' moments several times too large. Its competing phases and elements may have used any of our builds. Put on one zero, their energies agreed within 0.13 meV per atom in nine of ten, but about one magnetic run in fifty ended in another state."}, "notes": ["The moments are spins alone, and a site's is that within a sphere whose radius is about 0.4 of its atom's shortest bond.", "A label such as La2 counts that element's sites, in the structure's order.", "r²SCAN can give a metal moments that are too large, or that the real one lacks, and can choose the wrong order."], "caution": "Some of these results are doubtful; see the notes after them.", "values": {"magnetic_order": "antiferromagnetic", "kind_of_order_is_decided_in_this_method": false, "net_moment_μB_per_formula_unit": 0.0, "site_moments_μB": {"La2": [0.04, -0.04], "La3": [0.12, -0.12], "Sc": [0.3, -0.3]}, "list_of_orders": [{"order": "parallel spins", "energy_meV_per_magnetic_atom": 0}, {"order": "spins opposed in all of the La3–Sc pairs at 3.48 Å, none of the Sc–Sc pairs at 3.80 Å and none of the La1–Sc pairs at 4.12 Å", "energy_meV_per_magnetic_atom": 5.1}, {"order": "the ground state's order (spins opposed in all of the Sc–Sc pairs at 3.80 Å)", "energy_meV_per_magnetic_atom": 9.1}, {"order": "spins opposed in all of the La1–La1 pairs at 3.35 Å, all of the La3–Sc pairs at 3.48 Å, none of the Sc–Sc pairs at 3.80 Å and all of the La1–Sc pairs at 4.12 Å (0.1 μB on Sc)", "energy_meV_per_magnetic_atom": 48}]}, "structure": {"cell": {"a": 17.69, "b": 3.792, "c": 9.027, "beta": 101.47}, "sites": [["La", "4i", 0.0903, 0, 0.6058], ["La", "4i", 0.2112, 0, 0.3151], ["La", "4i", 0.3402, 0, 0.0413], ["Sc", "2a", 0, 0, 0], ["In", "4i", 0.4553, 0, 0.7331]], "relaxed_in": "r²SCAN", "starting_structure": "a calculated one from the Alexandria database"}, "ground_state": {"method": "r²SCAN", "program": "dft", "energy_above_hull_meV_per_atom": 63}, "notes_on_the_results": {"notes": ["By their coarse meshes of k-points, the list's energies can be several meV off.", "The magnetic order is undecided, since the lowest states are too close to rank with confidence. One of them has a net moment of 2.5 μB per formula unit, and the values are for another. Spins are opposed in all of the Sc–Sc pairs at 3.79 Å. The spins form alternating (110) layers, 3.7 Å apart.", "This is the lowest state found from 15 collinear starts. The list's distances and energies, per Sc, are from rougher runs with fewer k-points, on the structure relaxed from parallel spins. With the two compared states relaxed and with the full k-points, this state lies 2.6 meV per Sc below parallel spins. The list leaves out further states, from +23 up.", "In its magnetic order, a distortion shifts atoms by up to 0.02 Å, which is averaged out in the structure that is given."]}}